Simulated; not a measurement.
{"formula": "CaFe2Al3", "space_group": "Cmcm", "property": "plasma frequency and Fermi velocity", "method": {"name": "r²SCAN", "program": "The DFT code and BoltzTraP2 26.3.1", "known_error": "In our tests on 28 metals, its plasma frequencies missed the measured ones by 13% in the median and were mostly too high, most of all in the magnets Fe and FeSn, at 1.7 and 2.6 times the measured."}, "notes": ["BoltzTraP2 interpolated the bands from 1028 irreducible k-points. The sums over the Fermi surface are at 300 K, without spin–orbit coupling. The plasma frequency is Drude's, unscreened. All electrons are taken to have one mean free path λ, which isn't calculated. Correlations that make electrons heavier are left out.", "These are the figures of the magnetic order that is given, and can change much with that order.", "The remaining notes are on the crystal's structure and ground state.", "r²SCAN puts the magnetic metals Cr, Fe and Co too low in energy beside many of their compounds, so one that has been made can seem unstable, most of all where that element is among its competing phases.", "r²SCAN can give a metal moments that are too large, or that the real one lacks, and can choose the wrong order."], "caution": "The crystal's structure or ground state is in some doubt; see the notes after the results.", "values": {"plasma_frequency_eV": 1.66, "rms_fermi_velocity_1e5_m_per_s": 2.11, "resistivity_times_mean_free_path_1e-16_ohm_m2": 41.0, "lowest_plasma_frequency_eV": 1.35, "highest_plasma_frequency_eV": 2.14, "resistivity_times_mean_free_path_along_best_axis_1e-16_ohm_m2": 28.4, "resistivity_times_mean_free_path_along_worst_axis_1e-16_ohm_m2": 54.3}, "structure": {"cell": {"a": 9.998, "b": 8.32, "c": 5.063}, "sites": [["Ca", "4c", 0, 0.1595, 0.25], ["Fe", "8e", 0.2876, 0, 0], ["Al", "4c", 0, 0.5483, 0.25], ["Al", "8g", 0.2013, 0.7653, 0.25]], "relaxed_in": "r²SCAN", "starting_structure": "a calculated one from the Alexandria database"}, "ground_state": {"method": "r²SCAN", "program": "dft", "energy_above_hull_meV_per_atom": 77, "magnetic_order": "antiferromagnetic"}, "notes_on_the_results": {"notes": ["The plasma frequency is 2.14 eV along b, 1.36 along c and 1.35 along a, with a root mean square of 1.66. On their own k-mesh, these sums have 0.42 states per eV and atom at the Fermi level.", "The resistivity times λ is 28.4 × 10⁻¹⁶ Ω m² along b, 51.4 along a and 54.3 along c, with a harmonic mean of 41.0.", "The remaining notes are on the crystal's structure and ground state.", "In its magnetic order, a distortion strains the crystal by up to 0.5% and shifts atoms by up to 0.01 Å, which is averaged out in the structure that is given."]}, "run_times": {"this_property": ["r²SCAN single point with band energies, 9 runs (24 atoms, 216 k-points, spin-polarised): from 46 s (bands at 57 k-points) to 99 s (bands at 320 k-points) on 16 vCPUs (AMD EPYC), summing to 11 min.", "BoltzTraP2, band interpolation and Boltzmann transport, 4 runs (24 atoms, 16 bands): from 4 s (57 irreducible k-points) to 7 s (1,028 irreducible k-points) on 4 vCPUs (AMD EPYC), summing to 19 s.", "Together these used 3.0 vCPU-hours."]}}